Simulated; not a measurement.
{"material": "amorphous LaYO₃ on 4H-SiC", "family": "amorphous insulators on GaN and silicon carbide", "design": {"channel": "4H-SiC", "host": "Y", "guest": "La", "share": 0.5, "nitrogen": 0}, "what": "one cell of amorphous LaYO₃", "formula": "La19Y19O57", "method": "Quenched from the melt with the learned potential PET-MAD, which also gave the vibrations, and relaxed with its cell in r²SCAN (our DFT code). The gap with vibrations is from one snapshot, so its difference from the gap at rest is noisy. A gap is at Γ. It passes over one filled level for every 20 anions, and up to as many empty ones that are spread over fewer than ten atoms. The optical permittivity is from r²SCAN in VASP.", "check_against_measurements": {"summary": "Barriers for holes were compared with 18 photoemission values from three groups, mostly of simple oxides on GaN. A change of insulator within one group's values was 0.63 eV off, against 1.03 eV for predicting no change, but among the metal oxides alone it was hardly better than predicting no change. Barriers for electrons failed the same check (1.6 eV off, no better than no change), and oxynitrides, the interface's own dipole and the other properties are unchecked.", "properties": {"barrier for holes": {"bar": "missed, with an error in a change of 0.63 eV, where 0.5 was allowed and predicting no change gives 1.03", "least_change_taken_as_resolved": "0.65 eV"}}, "failed": {"barrier for electrons": "an error in a change of 1.63 eV, against a bar of 0.50 and 1.60 for predicting no change"}}, "known_limit": "Against 12 measured cases on GaN and SiC, ten of this method's conduction edges were within about 0.8 eV, as often high as low. MgO's was about 3 eV too low, and that of an oxide of Al and Ti 1.5 eV too high. So a change in the barrier for electrons between insulators was no better than predicting none.", "caveats": ["By our own rule, a cell is partly crystallised if its cations' strongest Bragg peak is over half a perfect crystal's. Glassy ones have 0.15 to 0.4 of it, and some lie between.", "The hybrid's gaps of these glasses can miss those of real films by about 2 eV either way. Silica's is 9.9 eV against a measured 8.9 (Afanas'ev and Stesmans, 2000), and MgO's barriers on GaN are 2.3 eV for holes and 0.1 for electrons, against a measured 1.2 and 2.8 (Supardan and colleagues, 2019)."], "quench_ps": 13.8, "partly_crystallised": false, "density_g_cm3": 5.573, "optical_permittivity_zz": 3.969, "gap_ev": {"r2scan": 3.854, "hse06": 4.843, "dielectric_dependent_pbe0": 5.594, "dielectric_dependent_pbe0_with_vibrations": 5.462}, "cations": {"La": {"anions_around": 6.211, "median_bond_angstrom": 2.456}, "Y": {"anions_around": 5.947, "median_bond_angstrom": 2.29}}, "largest_force_left_ev_angstrom": 0.023, "structure_from_learned_potential": {"lattice_angstrom": [[11.606, 0.0, 0.0], [0.0, 11.606, 0.0], [0.0, 0.0, 11.606]], "sites_fractional": [["O", 0.9553, 0.6694, 0.9659], ["O", 0.5214, 0.9477, 0.9433], ["Y", 0.0268, 0.7968, 0.1042], ["La", 0.356, 0.6019, 0.0201], ["La", 0.0765, 0.8117, 0.4447], ["O", 0.7921, 0.4254, 0.3899], ["Y", 0.3868, 0.664, 0.7254], ["O", 0.7089, 0.6709, 0.1974], ["La", 0.0827, 0.4609, 0.9146], ["Y", 0.6048, 0.1283, 0.5335], ["Y", 0.0805, 0.5142, 0.5884], ["La", 0.6344, 0.4622, 0.5365], ["O", 0.5538, 0.4354, 0.3363], ["O", 0.1542, 0.9299, 0.5903], ["La", 0.7857, 0.0157, 0.2901], ["Y", 0.8591, 0.275, 0.7306], ["Y", 0.1356, 0.1161, 0.8923], ["O", 0.0839, 0.4116, 0.393], ["O", 0.5175, 0.2284, 0.1533], ["O", 0.201, 0.7031, 0.1116], ["O", 0.0358, 0.1318, 0.0534], ["Y", 0.895, 0.9755, 0.9228], ["La", 0.1271, 0.5291, 0.2296], ["O", 0.4165, 0.5032, 0.8313], ["O", 0.3409, 0.9698, 0.2029], ["La", 0.6136, 0.4388, 0.9033], ["O", 0.2505, 0.1777, 0.6015], ["O", 0.7464, 0.8598, 0.8909], ["Y", 0.8998, 0.2612, 0.0583], ["O", 0.3136, 0.226, 0.2892], ["O", 0.7262, 0.4121, 0.7213], ["La", 0.836, 0.558, 0.0832], ["La", 0.8208, 0.9392, 0.5959], ["Y", 0.4146, 0.38, 0.2294], ["Y", 0.6004, 0.9011, 0.7781], ["O", 0.4588, 0.7408, 0.1283], ["La", 0.3306, 0.9185, 0.9832], ["O", 0.8539, 0.2145, 0.2491], ["O", 0.1194, 0.8921, 0.2545], ["Y", 0.3018, 0.7906, 0.249], ["Y", 0.3302, 0.5954, 0.4645], ["La", 0.3488, 0.2869, 0.9957], ["Y", 0.5639, 0.7946, 0.5103], ["O", 0.9945, 0.4295, 0.0996], ["O", 0.6504, 0.6483, 0.4289], ["O", 0.0416, 0.5829, 0.7596], ["O", 0.2434, 0.4379, 0.074], ["O", 0.994, 0.3352, 0.6096], ["O", 0.2642, 0.9981, 0.8029], ["O", 0.4952, 0.471, 0.0826], ["O", 0.5247, 0.2964, 0.5831], ["O", 0.4507, 0.8444, 0.6672], ["O", 0.8588, 0.9042, 0.1075], ["Y", 0.4736, 0.0823, 0.2814], ["La", 0.0584, 0.1114, 0.5998], ["O", 0.3457, 0.5438, 0.2781], ["O", 0.9649, 0.6538, 0.2216], ["Y", 0.6864, 0.3188, 0.2545], ["O", 0.4825, 0.5923, 0.5821], ["O", 0.7029, 0.6152, 0.9316], ["O", 0.2117, 0.2932, 0.8514], ["O", 0.434, 0.7444, 0.3813], ["Y", 0.3276, 0.994, 0.6215], ["O", 0.8493, 0.1536, 0.5433], ["O", 0.7343, 0.3685, 0.0726], ["O", 0.9367, 0.8531, 0.7463], ["O", 0.2728, 0.1109, 0.0273], ["O", 0.975, 0.1068, 0.7808], ["O", 0.5026, 0.2615, 0.8753], ["O", 0.6387, 0.1656, 0.3542], ["O", 0.2668, 0.4319, 0.5542], ["O", 0.0844, 0.9117, 0.9507], ["O", 0.3015, 0.7438, 0.8748], ["O", 0.792, 0.1333, 0.9577], ["La", 0.6067, 0.1269, 0.9988], ["La", 0.1608, 0.0836, 0.2082], ["O", 0.0803, 0.1619, 0.4018], ["O", 0.1901, 0.6792, 0.3695], ["O", 0.9717, 0.6493, 0.5207], ["La", 0.8359, 0.658, 0.3759], ["O", 0.4431, 0.046, 0.4776], ["La", 0.1234, 0.7959, 0.7744], ["La", 0.836, 0.6818, 0.7931], ["Y", 0.2203, 0.2831, 0.4411], ["La", 0.3711, 0.331, 0.7004], ["O", 0.2323, 0.668, 0.6216], ["O", 0.8888, 0.8712, 0.4123], ["O", 0.6679, 0.0484, 0.6978], ["O", 0.9331, 0.3463, 0.8846], ["La", 0.6588, 0.8209, 0.0686], ["O", 0.6696, 0.9461, 0.4599], ["O", 0.6209, 0.9954, 0.1744], ["Y", 0.9278, 0.2949, 0.4163], ["Y", 0.5412, 0.6218, 0.2681], ["O", 0.6999, 0.7847, 0.657]]}, "structure_after_r2scan": {"lattice_angstrom": [[11.951, 0.045, -0.14], [0.045, 11.174, 0.037], [-0.14, 0.037, 11.694]], "sites_fractional": [["O", 0.9562, 0.6554, 0.9647], ["O", 0.5348, 0.9549, 0.9407], ["Y", 0.0269, 0.7967, 0.1009], ["La", 0.349, 0.5991, 0.0219], ["La", 0.0639, 0.8181, 0.4317], ["O", 0.7919, 0.4189, 0.3875], ["Y", 0.4072, 0.6849, 0.7355], ["O", 0.7046, 0.6619, 0.1995], ["La", 0.0807, 0.4627, 0.9201], ["Y", 0.5872, 0.1238, 0.5333], ["Y", 0.0628, 0.494, 0.5856], ["La", 0.6273, 0.4607, 0.5403], ["O", 0.5549, 0.4385, 0.3353], ["O", 0.1275, 0.9329, 0.5861], ["La", 0.7835, 0.0122, 0.3034], ["Y", 0.8401, 0.2625, 0.7574], ["Y", 0.1363, 0.1098, 0.8893], ["O", 0.0799, 0.4105, 0.4016], ["O", 0.5132, 0.2224, 0.1557], ["O", 0.1939, 0.694, 0.1142], ["O", 0.0352, 0.132, 0.0447], ["Y", 0.8998, 0.9759, 0.9156], ["La", 0.1261, 0.5247, 0.2347], ["O", 0.4199, 0.5052, 0.834], ["O", 0.3393, 0.9689, 0.198], ["La", 0.6077, 0.4422, 0.9054], ["O", 0.2569, 0.1752, 0.5956], ["O", 0.7503, 0.8642, 0.8889], ["Y", 0.8984, 0.2575, 0.0592], ["O", 0.3213, 0.2218, 0.2932], ["O", 0.7158, 0.4161, 0.7278], ["La", 0.8384, 0.5539, 0.0863], ["La", 0.8306, 0.9333, 0.5906], ["Y", 0.4146, 0.3793, 0.2318], ["Y", 0.6205, 0.9318, 0.7764], ["O", 0.4484, 0.7427, 0.1266], ["La", 0.3497, 0.9206, 0.9801], ["O", 0.8448, 0.2081, 0.2415], ["O", 0.1191, 0.8948, 0.2473], ["Y", 0.2962, 0.7873, 0.2489], ["Y", 0.3269, 0.6108, 0.4766], ["La", 0.3527, 0.286, 0.9905], ["Y", 0.5621, 0.8018, 0.5167], ["O", 0.9923, 0.4195, 0.1136], ["O", 0.6481, 0.6525, 0.4337], ["O", 0.0813, 0.5783, 0.7562], ["O", 0.2423, 0.4282, 0.0822], ["O", 0.9642, 0.3261, 0.6077], ["O", 0.2556, 0.9891, 0.7938], ["O", 0.4884, 0.4661, 0.0817], ["O", 0.5086, 0.2991, 0.5811], ["O", 0.4718, 0.8664, 0.6826], ["O", 0.8595, 0.9026, 0.0984], ["Y", 0.4739, 0.0714, 0.2806], ["La", 0.0606, 0.1267, 0.6012], ["O", 0.344, 0.5441, 0.2906], ["O", 0.9648, 0.6542, 0.2248], ["Y", 0.6837, 0.3214, 0.2576], ["O", 0.4823, 0.5951, 0.5896], ["O", 0.7027, 0.6215, 0.9396], ["O", 0.2104, 0.2947, 0.8474], ["O", 0.4327, 0.7524, 0.3836], ["Y", 0.3145, 0.9676, 0.6155], ["O", 0.8861, 0.1088, 0.4881], ["O", 0.7278, 0.36, 0.0725], ["O", 0.9329, 0.8457, 0.7526], ["O", 0.2708, 0.1084, 0.0207], ["O", 0.9752, 0.1086, 0.7774], ["O", 0.509, 0.2514, 0.8841], ["O", 0.6308, 0.1709, 0.3632], ["O", 0.254, 0.4449, 0.5618], ["O", 0.0805, 0.9083, 0.9462], ["O", 0.306, 0.7448, 0.8782], ["O", 0.7947, 0.1472, 0.93], ["La", 0.6209, 0.1345, 0.0141], ["La", 0.1658, 0.0893, 0.2023], ["O", 0.0966, 0.1654, 0.3877], ["O", 0.1878, 0.6836, 0.3749], ["O", 0.9704, 0.6473, 0.524], ["La", 0.8313, 0.6422, 0.3767], ["O", 0.44, 0.0234, 0.478], ["La", 0.1251, 0.7951, 0.7716], ["La", 0.8264, 0.6804, 0.7959], ["Y", 0.2294, 0.2823, 0.4388], ["La", 0.3628, 0.338, 0.6999], ["O", 0.2756, 0.74, 0.619], ["O", 0.8733, 0.8518, 0.4019], ["O", 0.701, 0.0779, 0.6858], ["O", 0.9215, 0.3632, 0.8902], ["La", 0.6685, 0.8185, 0.0642], ["O", 0.6691, 0.9489, 0.4676], ["O", 0.6213, 0.99, 0.1805], ["Y", 0.9315, 0.2833, 0.4022], ["Y", 0.5384, 0.6296, 0.2735], ["O", 0.698, 0.789, 0.6649]]}, "run_times": ["r²SCAN and HSE06 on the channel's crystal in our DFT code (8 atoms): 8 s on 16 vCPUs (Intel Xeon).", "melt, quench and vibrations of the glass with PET-MAD, 6 runs (95 atoms): 1,310 to 1,797 s each on 4 vCPUs (AMD EPYC).", "r²SCAN relaxation of the glass in our DFT code, 6 runs (95 atoms): 314 to 618 s each on 16 vCPUs (AMD EPYC, Intel Xeon).", "levels of the glass in our DFT code, once with HSE06 and twice with dielectric-dependent PBE0, 6 runs (95 atoms): 247 to 301 s each on 16 vCPUs (AMD EPYC).", "melt and quench of the insulator on the channel with PET-MAD, 10 runs (270 atoms): 1,211 to 9,970 s each on 16 vCPUs (AMD EPYC).", "r²SCAN relaxation of the stack in our DFT code, 10 runs (366 atoms): 231 to 517 s each on 16 vCPUs (AMD EPYC, Intel Xeon)."]}